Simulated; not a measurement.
{"formula": "RhTe6Br3", "space_group": "R-3c", "property": "lattice thermal conductivity", "of": {"temperature_K": 600}, "method": {"name": "the phonons' Boltzmann equation with three-phonon, four-phonon and isotope scattering, and wave-like tunnelling between branches, on forces from r²SCAN+rVV10", "program": "The DFT code, phono3py 4.13 and FourPhonon 1.3, with our own scripts for the force constants", "known_error": "Our test against measurement left out runs that failed such a check."}, "notes": ["The crystal is taken as perfectly ordered, and any mixing of its elements on one kind of site, as in a solid solution, would usually lower the conductivity, and greatly if their masses differ widely.", "Wavevectors q are in the reciprocal axes of the conventional cell. After ≡ comes the shortest equivalent one.", "The values leave out spin–orbit coupling.", "The remaining notes are on the crystal's structure and ground state.", "In our tests on compounds of Rh, Ir, Pd, Pt or Au with oxygen or a halogen, the gap in r²SCAN+rVV10 was typically 30 to 50% narrower than HSE06's, which may itself be too wide.", "With spin–orbit coupling a gap in r²SCAN+rVV10 is usually too narrow, so it needn't be nearer the real one than the gap without."], "caution": "Some of these results are doubtful; see the notes after them.", "structure": {"cell": {"a": 14.77, "c": 9.807}, "sites": [["Rh", "6a", 0, 0, 0.25], ["Te", "36f", 0.0742, 0.1718, 0.0942], ["Br", "18e", 0.7304, 0, 0.25]], "relaxed_in": "r²SCAN+rVV10", "starting_structure": "a calculated one from the Materials Project"}, "values": {"conductivity_W_per_m_K": null}, "ground_state": {"method": "r²SCAN+rVV10", "program": "dft", "energy_above_hull_meV_per_atom": 0, "magnetic_order": "none"}, "notes_on_the_results": {"notes": ["The conductivity isn't settled, since much of the heat would pass by tunnelling between modes, which this method overestimates in a crystal of weakly bound layers, chains or molecules.", "The solution itself came to 0.54 W/(m K), as a mean over directions. That and the figures below may be far off, and count as no values. The force constants were fitted to the forces in 70 randomly displaced supercells, with Born charges found by perturbation theory with r²SCAN.", "By direction, the solution came to 0.28 W/(m K) in the plane of a and b, and 1.05 along c. The lowest isn't settled, since much of it is tunnelling between modes, which this method overestimates across weakly bound layers or chains.", "The heat capacity is 1.33 MJ/(m³ K). In displacements as large as classical thermal motion's, the cubic forces are 25% of the harmonic ones. The strongest bonds set that figure, which says little of a loosely held atom. Over all the modes, most of which carry little heat, the phonons' widths are on average 5.7% of their frequencies, and would be 3.0% without four-phonon scattering. Four-phonon collisions make 22% of the scattering of those that carry the heat.", "Half of the heat is carried by phonons below 25 cm⁻¹, and nine tenths below 96, in a spectrum that reaches 205 and whose widest gap runs from 178 to 195. Half is carried by free paths of over 6.2 nm, in modes that hold 1.6% of the heat capacity. Half is carried by phonons that are faster than 1.4 km/s, and half by those that live longer than 4.3 ps. These medians follow whichever modes still carry the heat, so more scattering can raise them.", "By frequency, in steps of 20 cm⁻¹ from zero, the shares of the heat are 41, 17, 17, 12, 4, 2, 1 and 5%, with 2% above 160. By branch, counted from the lowest at each wavevector, the first 6 carry 22, 17, 14, 3, 0 and 1%, and the other 54 together 43%.", "These are the 8 modes with the largest shares of the heat on this mesh of 525 wavevectors, each with its number of equivalent wavevectors, its frequency, speed and lifetime, and their joint share: branch 3 at q = (1/5, 0, 0), ×6, 13 cm⁻¹, 2.4 km/s, 17 ps, 3.5%; branch 3 at q = (0, 1/5, 1/7), ×6, 17 cm⁻¹, 2.7 km/s, 16 ps, 3.3%; branch 3 at q = (0, 0, 1/7), ×2, 15 cm⁻¹, 3.1 km/s, 26 ps, 2.9%; branch 2 at q = (1/5, 0, 0), ×6, 8 cm⁻¹, 1.6 km/s, 32 ps, 2.8%; branch 1 at q = (1/5, 0, 0), ×6, 6 cm⁻¹, 1.2 km/s, 48 ps, 2.4%; branch 1 at q = (0, 1/5, 1/7), ×6, 11 cm⁻¹, 1.8 km/s, 20 ps, 1.9%; branch 2 at q = (1/5, 0, 1/7), ×6, 12 cm⁻¹, 1.7 km/s, 23 ps, 1.9%; branch 3 at q = (1/5, 0, 1/7), ×6, 19 cm⁻¹, 2.4 km/s, 11 ps, 1.9%. The modes nearest Γ also stand for the longer waves that the mesh misses, so their shares, and those of the lowest frequencies, depend on the mesh. The four-phonon rates are sampled at random, so the lifetime and share of a mode that is scattered mostly that way can be far off.", "It would be 34% higher without four-phonon scattering, the same with one isotope of each element, and the same by relaxation times. Tunnelling between modes gives 23% of it, or 0.12 W/(m K), which is left out of the shares of the heat above. Our own correction for the longest sound waves, which phono3py's mesh samples poorly, gives 8% of the conductivity. In grains of 100 nm, whose walls scatter every phonon, it is 0.48 W/(m K), or 89% as much. That includes 0.12 W/(m K) of tunnelling, which was calculated again with the walls' scattering added to the modes' widths. Of the heat in those grains, tunnelling aside, half is carried below 32 cm⁻¹ and nine tenths below 103, and the lowest three branches carry 47%. Tunnelling isn't calculated again for the mean values without four-phonon scattering and with one isotope of each element, but is held at 0.12 W/(m K).", "By the fitted force constants, the lowest optical mode at Γ is 22 cm⁻¹, moving the atoms mostly perpendicular to c, with 52% of its kinetic energy on Br and 48% on Te; and the lowest mode of the waves that double the cell, at q = (0, 1/2, 1) ≡ (1/2, 1/2, 0), is 13 cm⁻¹, with 75% of its kinetic energy on Te, 15% on Br and 10% on Rh. Under 40 cm⁻¹ the fit can be off by tens of cm⁻¹, and can hide a weak instability. A mode can be low because its atoms are heavy, so these shares needn't show which atom is held most loosely.", "At 600 K its phonons are strongly damped. Heat then also shifts their frequencies, which is left out, and can change the value by a third or more.", "A separate calculation of its harmonic spectrum, by frozen waves, found no imaginary mode at its own wavevectors.", "The remaining notes are on the crystal's structure and ground state.", "The ground state's band edges weren't searched for again with spin–orbit coupling, so its gap with that may be too wide."]}, "run_times": {"this_property": ["Drawing of randomly displaced supercells: 2 s on 4 vCPUs (AMD EPYC).", "r²SCAN+rVV10 single point, 74 runs: from 12 s (60 atoms, 4 k-points) to 74 s (100 atoms, 12 k-points) on 16 vCPUs (AMD EPYC), summing to 31 min.", "r²SCAN DFPT permittivity and Born charges with their ground state (20 atoms, 3×3×3 k-mesh, 4×4×4 k-mesh for the density and further k-points of its own for the field's response): 2.1 min on 16 vCPUs (AMD EPYC).", "phono3py and FourPhonon, phonon Boltzmann transport with three-phonon scattering and randomly sampled four-phonon processes, after a fit of force constants to given forces (20 atoms, 525 three-phonon q-points): 4.2 min on 16 vCPUs (AMD EPYC).", "Together these used 9.9 vCPU-hours."]}}